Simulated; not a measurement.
{"formula": "K3InO3", "space_group": "P-1", "property": "Bader charges", "method": {"name": "r²SCAN, with Bader's analysis of the density", "program": "our DFT code", "known_error": "In our tests on over 100 crystals, our DFT code's and VASP's mean charges of an element differed by 0.01 e in the median, and by about 0.3 e at most, in perchlorates, where our DFT code's match a calculation with all the electrons."}, "notes": ["A Bader charge is not an oxidation state: in a salt it's usually smaller, and in an alloy it also counts how the atoms share the space.", "Our own script averages the atoms' charges, and gives any maximum of the density on a bond between two like atoms of a non-metal or metalloid to those atoms.", "The remaining notes are on the crystal's structure and ground state.", "The gap of an oxide of Zn, Cd, In or tetravalent Sn in r²SCAN is often half the real one."], "values": {"mean_charges_e": {"K": 0.82, "In": 1.65, "O": -1.37}, "mean_basin_volumes_Å3": {"K": 21.0, "In": 17.8, "O": 19.9}}, "structure": {"cell": {"a": 6.532, "b": 6.68, "c": 7.203, "alpha": 65.39, "beta": 90.29, "gamma": 85.33}, "sites": [["K", "2i", 0.0651, 0.2602, 0.4396], ["K", "2i", 0.1417, 0.2685, 0.9748], ["K", "2i", 0.4342, 0.7644, 0.7517], ["In", "2i", 0.3658, 0.6778, 0.3197], ["O", "2i", 0.2478, 0.5819, 0.1104], ["O", "2i", 0.2568, 0.96, 0.3419], ["O", "2i", 0.3152, 0.4246, 0.62]], "relaxed_in": "r²SCAN", "starting_structure": "a calculated one from the Open Quantum Materials Database"}, "ground_state": {"method": "r²SCAN", "program": "our DFT code", "energy_above_hull_meV_per_atom": 9, "magnetic_order": "none"}, "run_times": {"this_property": ["Our DFT code, r²SCAN single point with Bader charges (14 atoms, 150 k-points): 24 s on 16 vCPUs (Intel Xeon)."]}}